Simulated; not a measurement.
{"formula": "La7Y3", "space_group": "Immm", "property": "relaxed structure and formation energy", "method": {"name": "r²SCAN", "program": "dft", "known_error": "On alloys and other crystals with few anions or none in our tests, it missed measured formation enthalpies by 0.05 eV per atom and volumes by 1.5% on average. Its competing phases and elements may have used any of our builds. Put on one zero, their energies agreed within 0.13 meV per atom in nine of ten, but about one magnetic run in fifty ended in another state."}, "notes": ["The hull is built from a list of measured and predicted phases of these elements, in the same method. Most of those were relaxed by a learned potential and then loosely by DFT, which in a few left the potential's cell as it was.", "In our tests the cohesive energies of 22 transition metals missed by 0.4 eV per atom on average, and a compound carries its elements' errors in proportion.", "The states at the Fermi level are averaged over about 0.1 eV.", "A label such as La1 counts that element's sites, in the structure's order.", "The formation energy is relative to double hcp La and hcp Y (ferromagnetic in r²SCAN, unlike the real metal; the moments lower that metal by about 40 meV per Y atom).", "Our list of phases has no other structure of this formula, so none was compared.", "r²SCAN can give a metal moments that are too large, or that the real one lacks, and can choose the wrong order."], "caution": "Some of these results are doubtful; see the notes after them.", "structure": {"cell": {"a": 5.687, "b": 7.34, "c": 17.719}, "sites": [["La", "2a", 0, 0, 0], ["La", "4j", 0.5, 0, 0.3008], ["La", "8l", 0, 0.2448, 0.3947], ["Y", "2d", 0.5, 0, 0.5], ["Y", "4i", 0, 0, 0.1996]], "relaxed_in": "r²SCAN", "before_relaxation": {"source": "a calculated one from the Alexandria database", "space_group": "C2/m", "cell": {"a": 16.938, "b": 5.958, "c": 7.269, "beta": 101.07}, "sites": [["La", "2a", 0, 0, 0], ["La", "4i", 0.1899, 0, 0.7344], ["La", "4i", 0.3836, 0, 0.0747], ["La", "4i", 0.3961, 0, 0.5898], ["Y", "2c", 0, 0, 0.5], ["Y", "4i", 0.1967, 0, 0.2503]]}}, "values": {"formation_energy_eV_per_atom": 0.057, "energy_above_hull_meV_per_atom": 57, "cohesive_energy_eV_per_atom": 3.93, "band_gap_eV": 0.0, "states_at_fermi_level_per_eV_per_atom": 1.43, "unenhanced_sommerfeld_coefficient_mJ_per_K2_per_mol_of_atoms": 3.36, "density_g_per_cm3": 5.56, "volume_Å3_per_atom": 36.98, "magnetic_order": "antiferromagnetic", "kind_of_order_is_decided_in_this_method": true, "net_moment_μB_per_formula_unit": 0.0, "dimensions_of_bonding": 3, "is_polar": false, "nearest_neighbours_Å": {"La–Y": 3.36, "La–La": 3.59}, "neighbours": {"La1": "4 Y (2 at 3.54 and 2 at 3.67 Å) and 8 La at 3.88 Å [cuboctahedron]", "La2": "5 Y (2 at 3.36, 1 at 3.53 and 2 at 3.67 Å) and 6 La (4 at 3.75 and 2 at 3.94 Å)", "La3": "8 La at 3.59 to 3.94 Å and 5 Y (2 at 3.79, 2 at 3.85 and 1 at 3.90 Å)", "Y1": "12 La (2 at 3.53, 2 at 3.67 and 8 at 3.85 Å) [cuboctahedron]", "Y2": "11 La at 3.36 to 3.90 Å"}, "lowest_mixture_of_other_formulas": [{"formula": "La", "share_of_atoms": 0.7}, {"formula": "Y", "share_of_atoms": 0.3}], "energy_above_that_mixture_meV_per_atom": 57}, "notes_on_the_results": {"notes": ["DFT reaches this structure both by itself and after a learned potential has taken the relaxation's first steps. No distortion of lower symmetry was looked for, except any that an order of spins or orbitals brings, so the crystal may be unstable against one.", "The crystal's relaxation began in space group C2/m with 10 atoms in the primitive cell, and ended within 0.03 Å of the higher symmetry of space group Immm.", "In its magnetic order, a distortion shifts atoms by up to 0.05 Å, which is averaged out in the structure that is given."]}, "run_times": {"relaxation_and_ground_state": ["The learned potential PET-MAD, first guess at the structure, which DFT may not use (10 atoms): 18 s on 4 vCPUs (AMD EPYC).", "r²SCAN single point, 3 runs (10 atoms): from 24 s (100 k-points, light settings) to 59 s (32 k-points, spin-polarised) on 4 vCPUs (Intel Xeon), summing to 1.9 min.", "r²SCAN single point, 19 runs (spin-polarised, light settings): from 9 s (10 atoms, 100 k-points) to 2.9 min (20 atoms, 50 k-points) on 16 vCPUs, summing to 21 min.", "r²SCAN relaxation, 11 runs: from 10 s (10 atoms, 48 k-points, 2 steps) to 12 min (20 atoms, 54 k-points, spin-polarised, 7 steps) on 16 vCPUs, summing to 35 min.", "r²SCAN single point with band energies (20 atoms, 135 k-points, bands at 105 k-points, spin-polarised): 4.2 min on 16 vCPUs (AMD EPYC).", "Together these used 16 vCPU-hours."]}}